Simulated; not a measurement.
{"formula": "C17H8F3N5", "space_group": "P-1", "property": "spin–orbit splittings at the band edges", "method": {"name": "r²SCAN with spin–orbit coupling", "program": "dft", "known_error": "In our tests on 11 semiconductors with no atom heavier than tellurium, r²SCAN's split-off energies were typically 5% under the measured ones (in Carrier and Wei, arXiv:cond-mat/0403409), while its gaps are usually too narrow, and its spin splittings have had only one test against measurement (Sakano et al., arXiv:1205.3005)."}, "notes": ["The bands, and so the gap, were made self-consistent with spin–orbit coupling, with no atom moved.", "The crystal has an inversion, which with time reversal keeps every level twofold, so no band's spins are split.", "Coordinates of k are in the reciprocal axes of the conventional cell."], "caution": "The crystal's structure or ground state is in some doubt; see the notes after the results.", "structure": {"cell": {"a": 6.65, "b": 8.435, "c": 13.076, "alpha": 95.49, "beta": 101.31, "gamma": 98.55}, "sites": [["C", "2i", -0.006, 0.0268, 0.2075], ["C", "2i", 0.0774, 0.1277, 0.7501], ["C", "2i", 0.1393, 0.2448, 0.609], ["C", "2i", 0.1421, 0.2396, 0.5004], ["C", "2i", 0.15, 0.5776, 0.919], ["C", "2i", 0.2033, 0.3772, 0.4609], ["C", "2i", 0.2105, 0.3978, 0.6758], ["C", "2i", 0.2209, 0.7082, 0.9975], ["C", "2i", 0.2624, 0.5311, 0.5258], ["C", "2i", 0.2651, 0.538, 0.6341], ["C", "2i", 0.2858, 0.531, 0.8584], ["C", "2i", 0.3085, 0.6667, 0.3718], ["C", "2i", 0.3145, 0.6726, 0.4803], ["C", "2i", 0.372, 0.8239, 0.5436], ["C", "2i", 0.4242, 0.7903, 0.0137], ["C", "2i", 0.4426, 0.2573, 0.0488], ["C", "2i", 0.4892, 0.6118, 0.8729], ["H", "2i", -0.0081, 0.5121, 0.9035], ["H", "2i", 0.0923, 0.1234, 0.4519], ["H", "2i", 0.1173, 0.7456, 0.0459], ["H", "2i", 0.2065, 0.3727, 0.378], ["H", "2i", 0.2837, 0.1942, 0.0351], ["H", "2i", 0.311, 0.653, 0.6838], ["H", "2i", 0.4081, 0.4307, 0.1745], ["H", "2i", 0.4791, 0.8915, 0.0756], ["N", "2i", 0.0703, 0.1124, 0.6468], ["N", "2i", 0.1461, 0.2574, 0.8188], ["N", "2i", 0.2135, 0.3913, 0.7809], ["N", "2i", 0.2984, 0.6568, 0.2816], ["N", "2i", 0.4182, 0.9445, 0.5997], ["F", "2i", 0.0156, 0.9963, 0.8961], ["F", "2i", 0.1262, 0.863, 0.7741], ["F", "2i", 0.1903, 0.0925, 0.255]], "relaxed_in": "r²SCAN+rVV10", "starting_structure": "a measured one from the Crystallography Open Database"}, "values": {"r²SCAN_gap_without_the_coupling_eV": 1.07, "r²SCAN_gap_with_the_coupling_eV": 1.07, "valence_top_at": "zone-boundary point k = (0.5, −0.5, 0)", "conduction_bottom_at": "zone-boundary point k = (0.5, −0.5, 0)", "valence_spin_splitting_meV": 0, "valence_spin_splitting_coefficient_α_eV_Å": 0, "conduction_spin_splitting_meV": 0, "conduction_spin_splitting_coefficient_α_eV_Å": 0}, "ground_state": {"method": "r²SCAN+rVV10", "program": "dft", "energy_above_hull_meV_per_atom": 384, "magnetic_order": "none"}, "notes_on_the_results": {"notes": ["Without the coupling, neither edge is a threefold level that lies clear of the other bands, so no split-off energy is given.", "The remaining notes are on the crystal's structure and ground state.", "In our tests on crystals of molecules, so narrow a gap in r²SCAN+rVV10 was typically 25 to 40% narrower than HSE06's, which may itself be too narrow."]}, "run_times": {"this_property": ["r²SCAN single point, 2 runs (66 atoms): 11 s (18 k-points) and 25 s (72 k-points) on 16 vCPUs (AMD EPYC).", "r²SCAN single point with band energies, 3 runs (66 atoms, 18 k-points): from 26 s (bands at 52 k-points) to 29 s (bands at 75 k-points) on 16 vCPUs (AMD EPYC), summing to 82 s.", "r²SCAN+SOC single point with band energies (66 atoms, 18 k-points, with a search for the band edges over many further k-points): 37 s on 16 vCPUs (AMD EPYC).", "Together these used 41 vCPU-minutes."]}}